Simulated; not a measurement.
{"formula": "In2UMoO8", "space_group": "Cmmm", "property": "phonon spectrum", "method": {"name": "harmonic phonons by finite displacements in r²SCAN+U", "program": "Our DFT code for the forces and phonopy 4.13 for the interpolation, with our own scripts for the force constants and sums", "known_error": "In our tests of r²SCAN, 11 of 136 crystals with a measured structure had an imaginary mode, and in 7 crystals whose lowest mode was at 20i to 73i cm⁻¹, VASP's lay within 9 cm⁻¹ of it."}, "notes": ["The force constants are from frozen waves at 8 distinct wavevectors, on a superlattice that is at least 9 Å across.", "Its magnetic state has less symmetry than its space group, as has any distortion that comes with it, which can split modes, and where it makes two kinds of one named point, the softer is listed.", "The LO–TO splitting is from Born charges and ε∞ found by perturbation theory in our DFT code with PBEsol+U, on the crystal as relaxed in PBEsol+U, with a U of 4.38 eV on Mo, so the longitudinal modes and the highest frequency are less sure than the rest.", "The zone's boundary is listed only where a wave doubles the cell.", "The dispersion's lines are in the reciprocal axes of the conventional cell, and run from Γ up to the wave that doubles the primitive cell. A point with * is interpolated, which is least sure for the lowest branches, and can make a real mode imaginary. At ζ = 0 the longitudinal modes have their shift for that direction. On a superlattice under 10 Å across, a low mode with * can be off by half or more, as one was in our test of HfVGe. The moments make some equivalent directions unlike. Each line is only one of those, and its indices don't say which.", "A negative frequency is an imaginary one.", "Wavevectors q are in the reciprocal axes of the conventional cell.", "The vibrations are calculated without spin–orbit coupling, which can shift them with such heavy atoms.", "The remaining notes are on the crystal's structure and ground state.", "The gap in r²SCAN+U may be too narrow, but a U on Mo or W can also open a gap in a crystal that is really a metal.", "r²SCAN+U can choose the wrong magnetic order, or give one to a crystal that really has none."], "caution": "Some of these results are doubtful; see the notes after them.", "values": {"has_imaginary_modes": true, "most_imaginary_frequency_cm-1": -383, "most_imaginary_at": "q = (1, 0, 0)", "highest_frequency_cm-1": 752, "optical_frequencies_at_gamma_cm-1": [-303, 100, 114, 135, 138, 156, 166, 205, 213, 219, 235, 241, 245, 262, 277, 280, 309, 338, 371, 387, 387, 449, 465, 466, 480, 481, 496, 503, 546, 554, 609, 692, 744], "frequencies_at_zone_boundary_cm-1": {"q = (1, 0, 0)": [-383, 45, 61, 84, 93, 101, 121, 153, 174, 183, 199, 218, 221, 223, 252, 253, 255, 259, 270, 274, 357, 374, 394, 411, 437, 457, 469, 483, 485, 493, 498, 570, 594, 644, 722, 746], "q = (1/2, 1/2, 0)": [-366, 87, 99, 106, 111, 126, 135, 138, 154, 165, 180, 185, 215, 218, 236, 253, 266, 284, 290, 318, 331, 383, 384, 397, 404, 409, 440, 502, 512, 533, 553, 570, 633, 664, 719, 738], "q = (1, 0, 1/2)": [-324, 77, 84, 92, 95, 157, 160, 163, 179, 181, 184, 188, 192, 199, 221, 242, 255, 259, 289, 294, 322, 381, 383, 420, 437, 454, 474, 479, 485, 502, 531, 532, 606, 634, 728, 734], "q = (1/2, 1/2, 1/2)": [-303, 93, 113, 113, 128, 129, 141, 146, 151, 190, 195, 195, 200, 209, 216, 244, 250, 278, 291, 293, 293, 343, 358, 414, 427, 452, 488, 491, 514, 519, 529, 573, 678, 689, 692, 693], "q = (0, 0, 1/2)": [-247, 75, 85, 85, 89, 150, 156, 167, 170, 178, 180, 181, 205, 207, 224, 233, 242, 275, 295, 315, 324, 339, 405, 448, 448, 469, 486, 497, 510, 517, 517, 534, 592, 644, 716, 723]}, "dispersion_cm-1": {"(ζ, 0, 0)": {"ζ = 0": [-303, 0, 0, 0, 100, 114, 135, 138, 156, 170, 205, 213, 235, 241, 245, 247, 262, 277, 280, 320, 338, 371, 387, 387, 449, 465, 467, 480, 481, 496, 546, 554, 609, 692, 730, 744], "ζ = 1/2*": [-345, 41, 74, 108, 110, 114, 130, 154, 159, 164, 189, 205, 214, 219, 248, 251, 270, 278, 278, 322, 334, 379, 384, 392, 398, 439, 468, 474, 501, 508, 556, 601, 621, 665, 713, 751], "ζ = 1": [-383, 45, 61, 84, 93, 101, 121, 153, 174, 183, 199, 218, 221, 223, 252, 253, 255, 259, 270, 274, 357, 374, 394, 411, 437, 457, 469, 483, 485, 493, 498, 570, 594, 644, 722, 746]}, "(0, ζ, 0)": {"ζ = 0": [-303, 0, 0, 0, 100, 114, 136, 138, 156, 166, 208, 219, 227, 241, 245, 262, 277, 280, 296, 309, 338, 371, 387, 387, 449, 465, 466, 480, 481, 496, 503, 546, 609, 656, 692, 744], "ζ = 1/2*": [-352, 46, 70, 105, 107, 121, 140, 143, 147, 160, 169, 224, 227, 230, 248, 259, 267, 280, 280, 286, 352, 373, 378, 388, 420, 460, 468, 487, 500, 511, 530, 556, 571, 645, 712, 752], "ζ = 1": [-383, 45, 61, 84, 93, 101, 121, 153, 174, 183, 199, 218, 221, 223, 252, 253, 255, 259, 270, 274, 357, 374, 394, 411, 437, 457, 469, 483, 485, 493, 498, 570, 594, 644, 722, 746]}, "(0, 0, ζ)": {"ζ = 0": [-303, 0, 0, 0, 100, 114, 135, 138, 156, 166, 205, 213, 219, 235, 241, 245, 262, 277, 280, 309, 338, 371, 387, 447, 465, 466, 474, 480, 496, 503, 546, 554, 581, 639, 692, 744], "ζ = 1/4*": [-277, 42, 47, 87, 107, 115, 121, 158, 167, 168, 197, 212, 215, 216, 228, 234, 263, 268, 298, 303, 334, 364, 387, 448, 458, 471, 483, 483, 501, 502, 541, 544, 587, 641, 701, 737], "ζ = 1/2": [-247, 75, 85, 85, 89, 150, 156, 167, 170, 178, 180, 181, 205, 207, 224, 233, 242, 275, 295, 315, 324, 339, 405, 448, 448, 469, 486, 497, 510, 517, 517, 534, 592, 644, 716, 723]}}, "density_of_states": {"bin_width_cm-1": 40, "percent_of_modes": [0, 3, 8, 9, 9, 9, 10, 5, 3, 5, 5, 6, 8, 4, 3, 2, 3, 3, 3], "percent_imaginary": 2.8}, "mean_frequency_cm-1": null, "zero_point_energy_meV_per_atom": null, "vibrational_entropy_J_per_K_mol_atoms": null, "isochoric_heat_capacity_J_per_K_mol_atoms": null}, "structure": {"cell": {"a": 6.807, "b": 7.002, "c": 6.566}, "sites": [["In", "4k", 0, 0, 0.2594], ["U", "2b", 0.5, 0, 0], ["Mo", "2c", 0.5, 0, 0.5], ["O", "4g", 0.198, 0, 0], ["O", "4h", 0.2103, 0, 0.5], ["O", "8n", 0, 0.3127, 0.251]], "relaxed_in": "r²SCAN+U (U = 1 eV on uranium and 2.7 eV on Mo)", "starting_structure": "a calculated one from the Alexandria database"}, "ground_state": {"method": "r²SCAN+U", "program": "our DFT code", "energy_above_hull_meV_per_atom": 57, "magnetic_order": "antiferromagnetic"}, "notes_on_the_results": {"notes": ["There are imaginary modes at 8 of the 8 wavevectors that were calculated. The lowest calculated mode is 383i cm⁻¹ at the zone-boundary point q = (1, 0, 0). It has 98% of its kinetic energy on O, and moves the atoms mostly along c. O moves furthest. So the crystal, as calculated, would distort at 0 K.", "The optical frequencies at Γ are without the shift of the longitudinal modes, which takes none above the highest.", "The sums over the modes don't count as values, since they need every mode to be real. With every imaginary mode, which is 2.8% of all, taken as a real one of the same size, the sums over the zone give a mean frequency of 333 cm⁻¹, a zero-point energy of 62.0 meV per atom, and at 298 K an entropy of 20.6 and a heat capacity of 19.7 J/(K·mol of atoms).", "In a magnet with a gap, an imaginary mode of over half the spectrum's highest frequency may mean that the electrons' calculated state is itself unstable, or nearly so, to another order of charges or orbitals. Its size may then be far off, and it needn't show that the real crystal distorts.", "The forces are those of its calculated antiferromagnetic order at 0 K."]}, "run_times": {"this_property": ["Our DFT code, r²SCAN+U single point, 102 runs (spin-polarised): from 67 s (24 atoms, 192 k-points) to 16 min (48 atoms, 96 k-points) on 16 vCPUs, summing to 13 h.", "Our DFT code, PBEsol+U single point, 4 runs (24 atoms, spin-polarised): from 19 s (16 k-points, light settings) to 28 s (30 k-points) on 4 vCPUs (Intel Xeon), summing to 89 s.", "Our DFT code, PBEsol+U single point, 2 runs (24 atoms, spin-polarised): 39 s (128 k-points) and 51 s (120 k-points) on 16 vCPUs (Intel Xeon).", "Our DFT code, PBEsol+U search for the lowest filling of the orbitals, 2 runs (24 atoms, 12 k-points, spin-polarised, light settings): 10 s to 2.5 min each on 4 vCPUs (Intel Xeon).", "Our DFT code, PBEsol+U relaxation (24 atoms, 72 k-points, spin-polarised, 6 steps): 93 s on 16 vCPUs (Intel Xeon).", "Our DFT code, PBEsol+U single point with band energies, 3 runs (24 atoms, 120 k-points, spin-polarised): from 32 s (bands at 17 k-points) to 1.9 min (bands at 149 k-points) on 16 vCPUs (Intel Xeon), summing to 3.1 min.", "Our DFT code, PBEsol+U DFPT permittivity and Born charges with their ground state (24 atoms, 120 k-points, 240-point k-mesh for the field's response in a reduced basis, spin-polarised): 7.1 min on 32 vCPUs (Intel Xeon).", "phonopy, phonon spectrum and thermal properties from given force constants (12 atoms): 10 s on 4 vCPUs (Intel Xeon).", "phonopy, phonon density of states from given force constants (12 atoms): 4 s on 4 vCPUs (Intel Xeon).", "phonopy, phonon dispersion from given force constants (12 atoms): 2 s on 4 vCPUs (Intel Xeon).", "Together these used 206 vCPU-hours."]}}